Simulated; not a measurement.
{"material": "amorphous SiO₂/largely crystalline HfO₂ with an oxide layer of 75% Zr and 25% Ca", "family": "dipole layers between amorphous silica and largely crystalline hafnia", "design": {"dopant": "Zr", "codopant": "Ca", "share": 25}, "added_cations_1e14_per_cm2": {"Ca": 1.81, "Zr": 5.44}, "method": "Learned potentials made this structure. NEP89 quenched the two films, and PET-MAD relaxed them, and then, with every mass set to 25 u, melted the middle of the stack at 5000 K, held it at 3200 K for 4.5 ps, cooled it to 1400 K in 9 ps and then to 100 K, and relaxed it. r²SCAN at 500 eV (PAW, Γ point, dipole correction) then relaxed it for up to 12 steps, towards 0.12 eV/Å. Atoms tagged 0 stayed where the potentials put them, and those tagged 2 moved as one body. The undoped stacks' and crystalline oxides' values were calculated beforehand in the DFT code, with the same PAW files. A threshold shift is the vacuum step of a blank, which is the same stack with a layer of HfO₂, less this stack's.", "check_against_measurements": "This method missed its check: for six elements, differences between mean shifts were 0.32 V off, where 0.25 was allowed and predicting no change gives 0.44. That supports a large change's direction, and not its size. The other quantities are unchecked. No measured shift was compared for Ca. No measured shift was compared for Zr.", "limits": "There is no silicon channel, gate metal or fixed charge, and the layer was put at the interface by hand. The potentials have no explicit long-range electrostatics. PET-MAD's energies favour large dipoles more than r²SCAN's do, so it probably exaggerates differences between layers. The slab's free faces can set its gap. The melt's height is fixed by an assumed volume for each oxide, which the added thickness mostly repeats.", "note": "This is one small glass. Its step scatters from glass to glass by 0.6 to 1.2 V, depending on the layer, so only the mean of many is a prediction. A state's shares are as the DFT code divides it among the atoms, and another division would give other shares.", "zero_of_the_shifts": "The blank only adds HfO₂ to HfO₂, which should shift nothing, yet its vacuum step lies 0.26 ± 0.05 V from that of the stack with no layer, for an unknown cause. So the zero of these shifts is unsure by about that much, and those from the blank were mostly more negative than the measured ones.", "threshold_shift_of_all_cells_V": {"mean": -0.308, "standard_error": 0.065, "cells": 126, "mean_from_the_stack_with_no_layer": -0.053}, "r2SCAN": {"vacuum_step_hafnia_less_silica_eV": -1.932, "slab_gap_eV": 3.872, "highest_filled_state_shares": {"Si": 0.03, "O": 0.94, "Hf": 0.01, "Zr": 0.01, "Ca": 0.01}, "lowest_empty_state_shares": {"Si": 0.0, "O": 0.42, "Hf": 0.54, "Zr": 0.03, "Ca": 0.0}, "threshold_shift_V": 0.691, "largest_force_left_eV_per_angstrom": 0.168, "dopants": {"Ca": {"effective_coordination_number": 4.52, "oxygen_bond_angstrom": 2.347, "share_of_its_oxygens_on_Si": 0.2, "share_of_its_oxygens_on_Hf": 0.8}, "Zr": {"effective_coordination_number": 4.9, "oxygen_bond_angstrom": 2.058, "share_of_its_oxygens_on_Si": 0.52, "share_of_its_oxygens_on_Hf": 0.48}}, "Si_O_Si_bridges": 39, "oxygens_on_one_Si": 18, "O_O_bonds": 0}, "structure_from_the_learned_potentials": {"cell_angstrom": [10.5, 10.5, 29.0], "elements": "Si Si O O O O Si Si O Si Si Si O O Si O O O O O Si Si Si O Si Si O O Si Si O Si O O O O O Si Si O O O O O O O O O O O Si O Si O O O Si O O O Si O O O O O O O O Si Si O O O O O Hf Hf Hf O O O Hf O O O O O Hf O Hf O Hf O O O O Hf O O Hf O Hf Hf Hf O O Hf Hf O Hf O O O O O Hf O O O O O Hf Hf Hf O Hf O Hf O O O O O O Hf O O O O O Hf O Hf Zr O O O Zr O O O O O Ca Ca Zr Zr O O O Zr O Zr O O", "tags": "1110111010001000001010101001111100010000111001100100101001011110011001011121111112121222212121211222122211121122221211122121211222111122222211211111111111111111111111", "positions_angstrom": [[4.255, 0.262, 12.141], [8.079, 1.076, 9.166], [1.981, 5.717, 9.554], [2.651, 1.291, 7.213], [3.692, 4.658, 14.838], [10.038, 0.321, 12.846], [6.456, 2.098, 11.237], [8.625, 1.405, 6.103], [7.772, 9.734, 12.123], [2.862, 2.906, 7.143], [1.826, 6.92, 8.496], [10.411, 3.842, 6.054], [4.11, 5.941, 12.663], [6.499, 3.457, 7.377], [7.624, 4.631, 7.421], [4.256, 3.054, 6.222], [7.015, 5.874, 6.597], [8.949, 10.359, 5.681], [5.622, 0.971, 15.812], [7.37, 8.236, 5.555], [8.785, 0.476, 11.895], [3.783, 0.12, 7.25], [2.364, 4.199, 9.978], [3.461, 9.398, 6.219], [7.104, 0.322, 15.846], [7.291, 8.768, 8.761], [8.755, 1.414, 7.746], [3.476, 3.96, 11.089], [8.902, 5.963, 12.786], [7.359, 6.033, 10.096], [7.726, 1.721, 12.25], [3.758, 6.245, 14.299], [2.096, 7.242, 5.35], [6.136, 8.044, 7.871], [7.091, 1.838, 5.617], [8.807, 7.463, 13.448], [9.135, 4.276, 6.966], [0.604, 6.722, 5.837], [6.324, 7.329, 6.408], [3.176, 3.6, 8.602], [5.786, 3.224, 14.461], [9.772, 3.139, 13.024], [7.149, 2.259, 9.782], [7.843, 4.937, 8.984], [9.776, 2.42, 5.472], [7.556, 7.664, 9.904], [1.781, 8.328, 9.372], [1.421, 3.504, 6.636], [3.222, 7.095, 7.673], [8.363, 5.751, 11.3], [3.409, 7.758, 6.195], [8.639, 8.682, 7.802], [4.906, 6.742, 11.42], [4.869, 7.239, 5.686], [3.136, 10.021, 11.213], [10.0, 7.893, 5.572], [8.78, 8.806, 6.154], [3.648, 1.528, 12.981], [7.026, 10.352, 9.009], [5.775, 5.795, 10.429], [0.501, 3.987, 12.404], [4.796, 9.855, 13.413], [0.97, 3.743, 10.822], [5.224, 0.85, 7.026], [3.758, 9.966, 8.711], [10.499, 5.573, 12.706], [4.047, 7.753, 10.496], [0.204, 5.249, 5.217], [0.657, 6.54, 7.455], [3.177, 9.022, 9.919], [5.748, 2.313, 6.505], [9.157, 0.663, 10.316], [1.82, 3.743, 13.362], [8.875, 1.887, 19.485], [8.042, 2.576, 23.778], [8.177, 1.042, 14.874], [8.993, 5.0, 16.935], [1.749, 4.266, 19.176], [2.837, 9.112, 18.303], [5.066, 6.946, 15.011], [9.168, 9.079, 18.966], [2.792, 6.08, 23.772], [10.231, 7.426, 19.608], [10.483, 2.578, 23.721], [7.589, 4.442, 18.512], [8.044, 6.074, 23.773], [2.785, 9.579, 23.775], [10.437, 7.831, 21.764], [9.188, 7.827, 23.35], [9.899, 6.98, 17.616], [6.601, 9.575, 22.25], [6.569, 8.126, 17.995], [9.189, 0.824, 23.353], [0.063, 5.068, 15.655], [7.714, 4.322, 21.961], [4.114, 7.407, 18.299], [7.658, 0.234, 17.388], [3.935, 0.826, 23.351], [5.188, 0.825, 21.766], [7.717, 0.823, 21.965], [4.976, 2.957, 16.201], [5.188, 7.824, 21.764], [3.936, 7.828, 23.348], [3.938, 4.327, 23.352], [7.137, 0.967, 19.208], [6.018, 6.14, 20.076], [7.058, 9.222, 15.449], [1.352, 6.08, 22.245], [5.466, 8.111, 19.664], [1.36, 6.057, 20.044], [6.602, 6.074, 22.25], [7.716, 7.827, 21.963], [5.188, 4.326, 21.768], [10.439, 0.826, 21.765], [6.67, 9.732, 20.152], [10.484, 6.079, 23.718], [5.681, 6.672, 16.847], [6.692, 2.777, 20.233], [10.263, 4.183, 18.52], [2.466, 7.831, 21.956], [2.467, 0.83, 21.959], [1.757, 10.308, 14.518], [6.601, 2.572, 22.251], [8.506, 8.474, 17.182], [1.349, 9.58, 22.245], [1.533, 2.446, 20.123], [3.603, 1.418, 19.636], [10.48, 9.58, 23.72], [1.352, 2.579, 22.247], [2.79, 2.579, 23.776], [1.261, 8.98, 19.612], [5.259, 4.74, 17.348], [8.987, 6.023, 20.209], [7.666, 6.53, 16.423], [5.226, 9.575, 23.718], [9.189, 4.324, 23.348], [5.232, 2.575, 23.724], [5.234, 6.079, 23.724], [8.037, 9.576, 23.783], [2.466, 4.329, 21.961], [3.731, 3.518, 19.538], [8.853, 4.013, 19.947], [10.438, 4.325, 21.762], [3.605, 0.177, 14.986], [7.901, 3.148, 14.053], [9.849, 9.273, 15.868], [4.121, 9.755, 19.653], [3.503, 9.438, 16.48], [1.562, 3.709, 15.529], [5.862, 3.375, 11.947], [5.984, 7.542, 12.288], [0.44, 2.109, 15.764], [5.431, 0.834, 11.186], [2.385, 0.65, 18.37], [0.159, 0.587, 19.282], [0.351, 7.279, 14.846], [10.422, 0.449, 14.809], [7.059, 8.566, 13.461], [7.971, 5.087, 13.746], [3.285, 2.14, 15.667], [2.424, 7.016, 14.535], [4.049, 3.557, 12.926], [8.102, 3.521, 15.991], [5.602, 4.293, 19.402], [5.279, 1.764, 18.417], [2.288, 4.243, 17.323]]}, "structure_after_r2SCAN": {"cell_angstrom": [10.5, 10.5, 29.0], "elements": "Si Si O O O O Si Si O Si Si Si O O Si O O O O O Si Si Si O Si Si O O Si Si O Si O O O O O Si Si O O O O O O O O O O O Si O Si O O O Si O O O Si O O O O O O O O Si Si O O O O O Hf Hf Hf O O O Hf O O O O O Hf O Hf O Hf O O O O Hf O O Hf O Hf Hf Hf O O Hf Hf O Hf O O O O O Hf O O O O O Hf Hf Hf O Hf O Hf O O O O O O Hf O O O O O Hf O Hf Zr O O O Zr O O O O O Ca Ca Zr Zr O O O Zr O Zr O O", "tags": "1110111010001000001010101001111100010000111001100100101001011110011001011121111112121222212121211222122211121122221211122121211222111122222211211111111111111111111111", "positions_angstrom": [[4.398, 0.377, 12.093], [8.114, 1.041, 9.164], [1.941, 5.688, 9.532], [2.651, 1.291, 7.213], [4.063, 4.963, 14.833], [10.344, 0.457, 12.674], [6.67, 2.14, 11.262], [8.625, 1.405, 6.103], [8.009, 9.844, 12.45], [2.862, 2.906, 7.143], [1.826, 6.92, 8.496], [10.411, 3.842, 6.054], [4.455, 6.126, 12.68], [6.499, 3.457, 7.377], [7.624, 4.631, 7.421], [4.256, 3.054, 6.222], [7.015, 5.874, 6.597], [8.949, 10.359, 5.681], [5.85, 1.226, 15.819], [7.37, 8.236, 5.555], [8.973, 0.519, 11.898], [3.783, 0.12, 7.25], [2.493, 4.235, 9.99], [3.461, 9.398, 6.219], [7.342, 0.602, 15.762], [7.291, 8.768, 8.761], [8.755, 1.414, 7.746], [3.675, 4.226, 11.066], [9.342, 6.071, 12.551], [7.589, 6.094, 10.09], [8.013, 1.859, 12.202], [4.213, 6.522, 14.29], [2.096, 7.242, 5.35], [6.136, 8.044, 7.871], [7.091, 1.838, 5.617], [9.35, 7.546, 13.254], [9.135, 4.276, 6.966], [0.604, 6.722, 5.837], [6.324, 7.329, 6.408], [3.176, 3.6, 8.602], [6.175, 3.55, 14.618], [10.207, 3.075, 13.261], [7.279, 2.288, 9.772], [7.843, 4.937, 8.984], [9.776, 2.42, 5.472], [7.623, 7.73, 9.915], [1.866, 8.291, 9.448], [1.421, 3.504, 6.636], [3.222, 7.095, 7.673], [8.879, 5.946, 11.025], [3.409, 7.758, 6.195], [8.639, 8.682, 7.802], [5.207, 6.946, 11.447], [4.869, 7.239, 5.686], [3.282, 10.081, 11.2], [10.0, 7.893, 5.572], [8.78, 8.806, 6.154], [3.862, 1.751, 12.812], [7.026, 10.352, 9.009], [6.073, 5.862, 10.62], [0.832, 3.935, 12.456], [4.825, 10.028, 13.416], [1.228, 3.589, 10.891], [5.224, 0.85, 7.026], [3.758, 9.966, 8.711], [10.863, 5.513, 12.573], [4.252, 7.815, 10.468], [0.204, 5.249, 5.217], [0.657, 6.54, 7.455], [3.267, 9.03, 9.943], [5.748, 2.313, 6.505], [9.185, 0.538, 10.278], [2.172, 3.856, 13.401], [9.566, 2.383, 19.222], [8.81, 3.096, 23.633], [8.411, 1.386, 14.833], [9.602, 5.516, 16.75], [2.491, 4.731, 19.045], [3.5, 9.594, 18.294], [5.61, 7.182, 14.91], [9.942, 9.641, 18.773], [3.56, 6.601, 23.626], [10.94, 7.945, 19.464], [11.252, 3.099, 23.575], [8.312, 5.027, 18.382], [8.812, 6.595, 23.628], [3.553, 10.1, 23.63], [11.206, 8.352, 21.619], [9.956, 8.348, 23.205], [10.48, 7.458, 17.505], [7.37, 10.096, 22.105], [7.351, 8.418, 17.951], [9.957, 1.345, 23.207], [0.706, 5.558, 15.552], [8.483, 4.843, 21.816], [4.847, 7.95, 18.167], [8.045, 0.569, 17.263], [4.704, 1.347, 23.206], [5.956, 1.346, 21.621], [8.485, 1.344, 21.819], [5.181, 3.345, 16.263], [5.956, 8.345, 21.618], [4.704, 8.349, 23.202], [4.706, 4.848, 23.207], [7.834, 1.472, 19.043], [6.721, 6.634, 19.966], [7.336, 9.495, 15.403], [2.12, 6.601, 22.099], [6.208, 8.621, 19.538], [2.107, 6.583, 19.851], [7.37, 6.595, 22.104], [8.484, 8.347, 21.817], [5.956, 4.846, 21.622], [11.207, 1.347, 21.62], [7.436, 10.231, 20.009], [11.253, 6.6, 23.572], [6.326, 7.091, 16.743], [7.449, 3.294, 20.085], [11.01, 4.69, 18.36], [3.234, 8.351, 21.811], [3.235, 1.35, 21.814], [1.985, 10.689, 14.382], [7.369, 3.093, 22.106], [9.131, 8.962, 17.066], [2.117, 10.1, 22.1], [2.23, 2.965, 19.999], [4.335, 1.896, 19.592], [11.248, 10.1, 23.575], [2.121, 3.099, 22.102], [3.559, 3.1, 23.631], [1.965, 9.537, 19.617], [5.862, 5.219, 17.281], [9.73, 6.54, 20.114], [8.283, 6.998, 16.096], [5.995, 10.096, 23.573], [9.957, 4.844, 23.203], [6.001, 3.096, 23.579], [6.002, 6.6, 23.578], [8.805, 10.096, 23.638], [3.235, 4.849, 21.816], [4.447, 4.019, 19.515], [9.595, 4.546, 19.772], [11.207, 4.845, 21.617], [3.844, 0.489, 14.896], [8.155, 3.402, 14.056], [10.193, 9.718, 15.568], [4.881, 10.282, 19.559], [3.63, 9.742, 16.386], [1.982, 3.988, 15.525], [6.076, 3.419, 11.978], [6.241, 7.849, 12.271], [0.849, 2.442, 15.872], [5.672, 0.858, 11.213], [3.138, 1.154, 18.306], [0.875, 1.134, 19.097], [0.895, 7.849, 14.589], [10.715, 0.977, 14.587], [7.504, 8.413, 13.608], [8.229, 5.251, 13.36], [3.625, 2.482, 15.423], [2.956, 7.41, 14.51], [4.299, 3.762, 12.886], [8.749, 4.026, 15.813], [6.309, 4.791, 19.298], [5.931, 2.322, 18.306], [3.124, 4.343, 17.231]]}, "run_times": ["melt and quench of 2 cells with the learned potential PET-MAD, 64 runs (166 atoms): 1,982 to 6,646 s each on 4 vCPUs (AMD EPYC, Intel Xeon).", "r²SCAN relaxation, 126 runs (166 atoms): 110 to 870 s each on 16 vCPUs (AMD EPYC, Intel Xeon).", "HSE06 single point, 4 runs (166 atoms): 451 to 991 s each on 16 vCPUs (AMD EPYC, Intel Xeon)."]}